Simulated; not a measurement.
{"property": "binding energies and charge levels of a defect pair", "host": "α-quartz SiO₂", "formula": "SiO2", "space_group": "P3_221", "defect": "C on a site of O next to Ga on a site of Si", "symbol": "C_O–Ga_Si", "method": "The defects' values and the gaps are calculated by DFT, and not measured. The main ones are the hybrid HSE06's, with PBE0's and r²SCAN's beside them where those were obtained. The program is the DFT code, a plane-wave PAW code, at 420 eV, with one mean-value k-point in each supercell. In every functional the cell is held at r²SCAN's lattice, and the host's sites and the distances between them are r²SCAN's. At each charge r²SCAN relaxed many starts in the small cell (sites, bonds made or broken, spins and random moves), and the best of those in the main cell. HSE06 then relaxed the best few at the charges that might be stable, with further starts where a carrier might settle on one atom. PBE0, whose gap is wider, relaxed HSE06's lowest states again. Charged cells have Kumagai and Oba's correction (Phys. Rev. B 89, 195205), by our own code, with the static permittivity. Band edges are the perfect crystal's in the same functional, a hybrid's from a coarse mesh plus r²SCAN's change to a fine one, and they aren't shifted to the measured gap. As a check of the size, r²SCAN's lowest structures were relaxed again in the large cell. There is no spin–orbit coupling, dispersion term or vibrational energy. Each run's spin is collinear and fixed. Open shells with no net spin were tried only on dangling bonds in a covalent crystal, or where some moments had turned over by themselves. Holes on separate anions were mostly tried only with parallel spins, so their net spin is undecided.", "known_error": "Against 60 measured levels of pairs, most of them in Si and none a deep one in an oxide, this method's HSE06 missed by 0.09 eV on average and by at most 0.42, so close levels or spins may be in the wrong order, and 14 of the 60 came out metastable or at or beyond a band's edge. Against 18 measured binding energies HSE06 missed by 0.21 eV on average and by at most 0.74, nearly always binding too strongly. Other functionals' values weren't checked against measurements. Levels in wide-gap oxides and nitrides are probably less sure, since they move with the share of exact exchange. The large cell moved about 95% of r²SCAN's levels and bindings by 0.09 eV or less, though it tends to move a layered host's further. Searching 61 defects again, with three times the random moves, found a lower state in HSE06 for 5 of them, by 0.2 to 0.5 eV, and at 7 of 183 stable charges.", "definitions": "The two parts are nearest neighbours of their kinds of site, except where an atom has left its site and joins them, and an interstitial lies beside its partner or on an atom beside it. A binding energy is the separate parts' energy less the pair's, so it's positive where they attract. At a fixed charge the parts share it in the cheapest way that their counted states allow, which may leave a hole (h⁺) or an electron (e⁻) to the crystal. At a given Fermi level each has its own stable charge, and electrons come and go at that level. A neutral defect is the lowest of its neutral state and its charged ones with their carriers given to the crystal, at the band's edge or self-trapped. Each charge has the lowest sites, shape and spin that were found for it, so a level may join states on unlike sites. Levels are thermodynamic. Stable charges, structures and unlabelled values are HSE06's. A level at or just beyond an edge is of a localised state, and may lie inside the real gap, above all where HSE06's is too narrow. Another functional's values are for the same charges, from its own valence band, and may lie outside its own gap. They're left out where no such state was obtained in it, or its lowest isn't counted. A state isn't counted if a carrier has over 30% of its weight spread on the far half of the atoms, so shallow, hydrogen-like levels are missing, and such a donor or acceptor shows as charged across the gap. Nor is one in which the host breaks down at an extreme charge, by joining its anions with more holes than the parts bring or by further atoms leaving their sites, though most that have a milder charge's shape do count, as do most pairs with v_O at +2. Such states weren't searched in full. A state's energy is its cell's less the perfect cell's, with its electrons exchanged at the valence band's top and no reservoir for its atoms. Its nearest atoms are in Å from its middle. An atom's moment is the spin in its share of the cell, which can be a neighbour's dangling bond's. A small v is a vacancy.", "notes_with_values_in_HSE06_unless_they_name_another_method": ["Some of these results are doubtful; see the notes after them."], "band_gap_eV": {"HSE06": 7.78, "PBE0": 8.55, "r2SCAN": 6.6}, "binding_energies": {"at_fixed_charge": [{"reaction": "C_O(+2) + Ga_Si(+1) → C_O–Ga_Si(+3)", "binding_eV": {"HSE06": 6.16, "PBE0": 6.18, "r2SCAN": 5.3, "r2SCAN_in_the_large_cell": 5.3}}, {"reaction": "C_O(+2) + Ga_Si(-1) → C_O–Ga_Si(+1)", "binding_eV": {"HSE06": 4.38, "PBE0": 4.38, "r2SCAN": 4.27, "r2SCAN_in_the_large_cell": 4.32}}, {"reaction": "C_O(+1) + Ga_Si(-1) → C_O–Ga_Si(0)", "binding_eV": {"HSE06": 2.64, "PBE0": 2.63, "r2SCAN": 2.64, "r2SCAN_in_the_large_cell": 2.68}}, {"reaction": "C_O(0) + Ga_Si(-1) → C_O–Ga_Si(-1)", "binding_eV": {"HSE06": 0.12, "PBE0": 0.12, "r2SCAN": 0.14, "r2SCAN_in_the_large_cell": 0.14}}, {"reaction": "C_O(-1) + Ga_Si(-1) → C_O–Ga_Si(-2)", "binding_eV": {"HSE06": -0.72, "PBE0": -0.72, "r2SCAN": -0.71, "r2SCAN_in_the_large_cell": -0.62}}, {"reaction": "C_O(-2) + Ga_Si(-1) → C_O–Ga_Si(-3)", "binding_eV": {"HSE06": -1.43, "PBE0": -1.43, "r2SCAN": -1.38, "r2SCAN_in_the_large_cell": -1.37}}], "by_fermi_level_in_HSE06": [{"fermi_level": "the valence band's top", "reaction": "C_O(+2) + Ga_Si(+1) → C_O–Ga_Si(+3)", "doubt": "Undecided, since in HSE06 it would move by -1.7 eV with the rearranged states that aren't counted.", "binding_eV": {"HSE06": 6.16}}, {"fermi_level": "mid-gap", "reaction": "C_O(0) + Ga_Si(-1) → C_O–Ga_Si(+1) + 2 e⁻", "binding_eV": {"HSE06": 0.52}}, {"fermi_level": "the conduction band's bottom", "reaction": "C_O(-2) + Ga_Si(-1) → C_O–Ga_Si(-3)", "binding_eV": {"HSE06": -1.43}}], "between_neutral_defects_in_HSE06": {"binding_eV": {"HSE06": 2.94}, "with_their_carriers_in_the_crystal": []}}, "stable_charges_in_HSE06": [3, 1, 0, -1, -2, -3], "charge_transition_levels": [{"transition": "(+3/+1)", "above_valence_band_eV": {"HSE06": 1.65, "PBE0": 2.05, "r2SCAN": 0.82, "r2SCAN_in_the_large_cell": 0.81}, "below_conduction_band_in_HSE06_eV": 6.13}, {"transition": "(+1/0)", "above_valence_band_eV": {"HSE06": 3.98, "PBE0": 4.37, "r2SCAN": 2.96, "r2SCAN_in_the_large_cell": 2.96}, "below_conduction_band_in_HSE06_eV": 3.81}, {"transition": "(0/-1)", "above_valence_band_eV": {"HSE06": 4.21, "PBE0": 4.59, "r2SCAN": 3.16, "r2SCAN_in_the_large_cell": 3.21}, "below_conduction_band_in_HSE06_eV": 3.58}, {"transition": "(-1/-2)", "above_valence_band_eV": {"HSE06": 5.94, "PBE0": 6.35, "r2SCAN": 5.08, "r2SCAN_in_the_large_cell": 5.01}, "below_conduction_band_in_HSE06_eV": 1.84}, {"transition": "(-2/-3)", "above_valence_band_eV": {"HSE06": 6.39, "PBE0": 6.79, "r2SCAN": 5.55, "r2SCAN_in_the_large_cell": 5.58}, "below_conduction_band_in_HSE06_eV": 1.4}], "levels_of_metastable_charges_between": [{"transition": "(+3/+2)", "above_valence_band_eV": {"HSE06": 2.26, "r2SCAN": 1.31}, "below_conduction_band_in_HSE06_eV": 5.52}, {"transition": "(+2/+1)", "above_valence_band_eV": {"HSE06": 1.04, "r2SCAN": 0.33}, "below_conduction_band_in_HSE06_eV": 6.74}], "parts_alone": {"C_O": {"stable_charges_in_HSE06": [2, 0, -1, -2], "charge_transition_levels": [{"transition": "(+2/0)", "above_valence_band_eV": {"HSE06": 1.96, "PBE0": 2.35, "r2SCAN": 0.99, "r2SCAN_in_the_large_cell": 1.0}, "below_conduction_band_in_HSE06_eV": 5.82}, {"transition": "(0/-1)", "above_valence_band_eV": {"HSE06": 5.11, "PBE0": 5.51, "r2SCAN": 4.23, "r2SCAN_in_the_large_cell": 4.25}, "below_conduction_band_in_HSE06_eV": 2.68}, {"transition": "(-1/-2)", "above_valence_band_eV": {"HSE06": 5.67, "PBE0": 6.07, "r2SCAN": 4.89, "r2SCAN_in_the_large_cell": 4.83}, "below_conduction_band_in_HSE06_eV": 2.11}], "levels_of_metastable_charges_between": [{"transition": "(+2/+1)", "above_valence_band_eV": {"HSE06": 2.23, "PBE0": 2.62, "r2SCAN": 1.33, "r2SCAN_in_the_large_cell": 1.32}, "below_conduction_band_in_HSE06_eV": 5.55}, {"transition": "(+1/0)", "above_valence_band_eV": {"HSE06": 1.69, "PBE0": 2.08, "r2SCAN": 0.66, "r2SCAN_in_the_large_cell": 0.67}, "below_conduction_band_in_HSE06_eV": 6.1}]}, "Ga_Si": {"stable_charges_in_HSE06": [1, 0, -1], "charge_transition_levels": [{"transition": "(+1/0)", "above_valence_band_eV": {"HSE06": 0.15, "PBE0": 0.53, "r2SCAN": -0.18, "r2SCAN_in_the_large_cell": -0.16}, "below_conduction_band_in_HSE06_eV": 7.63}, {"transition": "(0/-1)", "above_valence_band_eV": {"HSE06": 1.38, "PBE0": 1.77, "r2SCAN": 0.79, "r2SCAN_in_the_large_cell": 0.81}, "below_conduction_band_in_HSE06_eV": 6.4}]}}, "states": [{"method": "HSE06", "charge": 3, "stable_for_fermi_levels_eV": [0.0, 1.65], "net_spin_μB": 0, "structure": "One O lies between the sites, with 1 C at 1.11 Å, 8 O at 2.81 to 3.51 Å, 2 Si at 3.07 to 3.09 Å and 1 Ga at 3.50 Å. One C lies 0.61 Å from a 2-fold site of O, with 1 O at 1.11 Å and 1 Si at 2.00 Å. One Ga lies between the sites, with 4 O at 1.74 to 2.00 Å. A 4-fold site of Si is empty, 1.39 Å from the O, 1.62 Å from the C and 2.12 Å from the Ga. A 2-fold site of O is empty, 1.27 Å from the O, 2.26 Å from the C and 3.34 Å from the Ga. The two empty sites are 1.62 Å apart.", "energy_eV": {"HSE06": -2828.845}, "of_which_Kumagai_Oba_correction_eV": 3.128, "nearest_atoms": ["O 1.07 0.18 0.06", "C 1.03 -0.64 0.80", "Ga -2.42 -0.06 0.13", "O -1.44 1.19 0.82", "O -1.39 -1.33 -0.50", "O -4.01 0.59 -0.90", "Si 1.27 -2.26 1.94", "O -4.04 -0.73 1.10", "Si 1.35 2.47 -1.97"]}, {"method": "HSE06", "charge": 2, "stable_for_fermi_levels_eV": null, "net_spin_μB": 1, "structure": "One C lies between the sites, with 1 O at 1.22 Å and 1 Si at 2.06 Å. One Ga lies between the sites, with 4 O at 1.74 to 2.01 Å. A 2-fold site of O is empty, 1.02 Å from the C and 3.35 Å from the Ga. A 4-fold site of Si is empty, 1.51 Å from the C and 2.16 Å from the Ga. The two empty sites are 1.62 Å apart. Those two atoms are 3.62 Å apart. Its largest moments, in μB, are 0.70 on C and 0.14 on O.", "energy_eV": {"HSE06": -2826.582}, "of_which_Kumagai_Oba_correction_eV": 1.45}, {"method": "HSE06", "charge": 1, "stable_for_fermi_levels_eV": [1.65, 3.98], "net_spin_μB": 0, "structure": "One C lies 0.89 Å from a 4-fold site of Si, with 2 O at 1.27 Å and 1 Ga at 1.97 Å. One Ga lies 0.95 Å from a 2-fold site of O, with 1 O at 1.77 Å, 1 C at 1.97 Å and 1 Si at 2.30 Å. Those two atoms are 1.97 Å apart.", "energy_eV": {"HSE06": -2825.538}, "of_which_Kumagai_Oba_correction_eV": 0.396, "nearest_atoms": ["C 0.21 -0.17 0.94", "Ga -0.21 0.17 -0.94", "O 1.46 -0.11 1.14", "O -0.56 -0.73 1.79", "O 0.26 -1.49 -1.31"], "next_state_found": {"method": "HSE06", "higher_by_eV": {"HSE06": 0.38}, "net_spin_μB": 0, "structure": "One O lies between the sites, with 1 C at 1.24 Å, 1 Ga at 1.95 Å, 3 O at 2.21 to 2.81 Å and 1 Si at 2.71 Å. One C lies between the sites, with 2 O at 1.24 to 1.30 Å and 1 Si at 1.95 Å. One Ga lies between the sites, with 3 O at 1.78 to 2.22 Å and 1 Si at 2.33 Å. A 2-fold site of O is empty, 1.42 Å from the O, 1.22 Å from the C and 2.43 Å from the Ga. A 4-fold site of Si is empty, 1.26 Å from the O, 1.30 Å from the C and 1.64 Å from the Ga. A 2-fold site of O is empty, 1.43 Å from the O, 2.41 Å from the C and 1.37 Å from the Ga."}}, {"method": "HSE06", "charge": 0, "stable_for_fermi_levels_eV": [3.98, 4.21], "net_spin_μB": 1, "structure": "One C lies between the sites, with 1 O at 1.37 Å, 1 Si at 1.83 Å and 1 Ga at 1.89 Å. One Ga lies 0.79 Å from a 4-fold site of Si, with 2 O at 1.76 to 1.77 Å and 1 C at 1.89 Å. A 2-fold site of O is empty, 1.16 Å from the C and 1.66 Å from the Ga. Those two atoms are 1.89 Å apart. Its largest moments, in μB, are 0.75 on C and 0.12 on O.", "energy_eV": {"HSE06": -2821.562}, "of_which_Kumagai_Oba_correction_eV": 0, "nearest_atoms": ["C -0.08 -0.36 -0.81", "Ga 0.34 -0.27 1.04", "O 0.14 -1.66 -1.18", "Si -1.10 0.94 -1.61", "O 2.07 -0.26 1.29", "O -0.72 -1.23 2.08", "O -1.73 1.92 -0.47"], "next_state_found": {"method": "HSE06", "higher_by_eV": {"HSE06": 0.04}, "net_spin_μB": 1, "structure": "One Ga lies between the sites, with 3 O at 1.76 to 2.24 Å and 1 C at 1.91 Å. One C lies 0.51 Å from a 2-fold site of O, with 1 O at 1.38 Å, 1 Si at 1.83 Å and 1 Ga at 1.91 Å. A 4-fold site of Si is empty, 1.22 Å from the Ga and 1.43 Å from the C. Those two atoms are 1.91 Å apart. Its largest moments, in μB, are 0.73 on C and 0.13 on O."}}, {"method": "HSE06", "charge": -1, "stable_for_fermi_levels_eV": [4.21, 5.94], "net_spin_μB": 2, "structure": "One Ga lies on a 4-fold site of Si, with 3 O at 1.81 to 1.82 Å and 1 C at 1.89 Å. One C lies on a 2-fold site of O, with 1 Si at 1.77 Å and 1 Ga at 1.89 Å. Those two atoms are 1.89 Å apart. Its largest moments, in μB, are 1.69 on C.", "energy_eV": {"HSE06": -2817.355}, "of_which_Kumagai_Oba_correction_eV": 0.32, "nearest_atoms": ["Ga 0.34 -0.81 0.35", "C -0.34 0.81 -0.35", "Si -1.40 1.36 -1.67", "O 2.07 -0.61 0.85", "O 0.24 -2.04 -0.99", "O -0.67 -1.47 1.72"], "next_state_found": {"method": "HSE06", "higher_by_eV": {"HSE06": 1.04}, "net_spin_μB": 0, "structure": "One Ga lies on a 4-fold site of Si, with 3 O at 1.81 to 1.82 Å and 1 C at 1.94 Å. One C lies 0.53 Å from a 2-fold site of O, with 1 Si at 1.81 Å and 1 Ga at 1.94 Å. Those two atoms are 1.94 Å apart."}}, {"method": "HSE06", "charge": -2, "stable_for_fermi_levels_eV": [5.94, 6.39], "net_spin_μB": 1, "structure": "One Ga lies 0.34 Å from a 4-fold site of Si, with 3 O at 1.83 to 1.86 Å and 1 C at 1.94 Å. One C lies 0.92 Å from a 2-fold site of O, with 2 Si at 1.81 to 2.08 Å and 1 Ga at 1.94 Å. Those two atoms are 1.94 Å apart. Its largest moments, in μB, are 0.82 on C.", "energy_eV": {"HSE06": -2811.412}, "of_which_Kumagai_Oba_correction_eV": 1.273, "nearest_atoms": ["Ga 0.28 -0.92 0.13", "C -0.28 0.92 -0.13", "Si -1.24 1.05 -1.66", "O 2.04 -0.97 0.64", "O -0.72 -1.78 1.42", "O 0.29 -2.17 -1.24", "Si 0.10 2.36 1.32"], "next_state_found": {"method": "HSE06", "higher_by_eV": {"HSE06": 0.2}, "net_spin_μB": 1, "structure": "One Si lies between the sites, with 3 O at 1.61 to 1.63 Å and 1 C at 1.83 Å. One O lies between the sites, with 2 Si at 1.59 to 1.87 Å. One C lies 0.46 Å from a 2-fold site of O, with 2 Si at 1.80 to 1.83 Å and 1 Ga at 1.96 Å. One Ga lies on a 4-fold site of Si, with 3 O at 1.80 to 1.84 Å and 1 C at 1.96 Å. A 4-fold site of Si is empty, 1.33 Å from the Si, 2.51 Å from the O and 3.16 Å from the C. A 2-fold site of O is empty, 2.95 Å from the Si, 1.35 Å from the O and 4.77 Å from the C. The two empty sites are 1.62 Å apart. Of the host's other atoms, these have drawn together: Si–Si from 3.06 to 2.47 Å. Its largest moments, in μB, are 0.82 on C."}}, {"method": "HSE06", "charge": -3, "stable_for_fermi_levels_eV": [6.39, 7.78], "net_spin_μB": 0, "structure": "One Si lies between the sites, with 3 O at 1.64 to 1.67 Å and 1 C at 1.74 Å. One O lies between the sites, with 2 Si at 1.59 to 1.85 Å. One C lies 0.54 Å from a 2-fold site of O, with 2 Si at 1.73 to 1.74 Å and 1 Ga at 1.87 Å. One Ga lies on a 4-fold site of Si, with 3 O at 1.84 to 1.87 Å and 1 C at 1.87 Å. A 4-fold site of Si is empty, 1.39 Å from the Si, 2.57 Å from the O and 3.13 Å from the C. A 2-fold site of O is empty, 3.00 Å from the Si, 1.42 Å from the O and 4.73 Å from the C. The two empty sites are 1.62 Å apart. Of the host's other atoms, these have drawn together: Si–Si from 3.06 to 2.47 Å.", "energy_eV": {"HSE06": -2805.025}, "of_which_Kumagai_Oba_correction_eV": 2.766, "nearest_atoms": ["Si -0.23 -0.11 -0.73", "O 0.88 1.64 2.53", "C -0.63 -1.30 -1.94", "Ga -0.04 -3.04 -1.57", "Si 1.31 3.16 2.36", "O -0.50 -0.58 0.82", "O 1.32 0.45 -0.58", "O -1.10 1.28 -1.01", "Si -1.61 -0.99 -3.33", "O -0.08 -4.35 -2.86", "O 1.71 -2.98 -0.99", "Si 2.30 1.33 3.67", "O -0.98 -3.85 -0.18", "O 2.51 3.02 3.46"], "next_state_found": {"method": "HSE06", "higher_by_eV": {"HSE06": 0.06}, "net_spin_μB": 0, "structure": "One Si lies between the sites, with 3 O at 1.64 to 1.66 Å and 1 C at 1.75 Å. One C lies 0.49 Å from a 2-fold site of O, with 2 Si at 1.72 to 1.75 Å and 1 Ga at 1.88 Å. One Ga lies on a 4-fold site of Si, with 3 O at 1.84 to 1.86 Å and 1 C at 1.88 Å. A 4-fold site of Si is empty, 1.38 Å from the Si, 3.13 Å from the C and 4.33 Å from the Ga."}}], "search": {"charges_tried": [-5, -4, -3, -2, -1, 0, 1, 2, 3, 4, 5], "r2SCAN_relaxations_in_the_small_cell": 589, "r2SCAN_relaxations_in_the_main_cell": 69, "HSE06_relaxations": 27}, "host_crystal": {"lattice": "relaxed in r²SCAN", "primitive_cell_Å": ["4.9208 0.0000 0.0000", "-2.4604 4.2615 0.0000", "0.0000 0.0000 5.4165"], "atoms_Å": ["Si 2.3079 0.0000 3.6110", "Si -1.1539 1.9987 1.8055", "Si 1.3064 2.2628 0.0000", "O -1.0889 3.1153 2.9720", "O 0.3069 1.7608 1.1665", "O 0.7820 3.6469 4.7775", "O 3.2424 0.6146 2.4444", "O 1.3715 1.1462 4.2499", "O 2.7673 2.5007 0.6389"], "static_permittivity_in_r2SCAN_xx_yy_zz": [4.4, 4.4, 4.6], "supercells": {"small": {"atoms": 72, "nearest_image_Å": 10.1}, "main": {"atoms": 144, "nearest_image_Å": 13, "matrix": [[-2, 1, 0], [-2, -3, 0], [2, 1, 2]], "k_point": [0.23, -0.23, -0.25]}, "large": {"atoms": 288, "nearest_image_Å": 16.9}}}, "notes_on_the_results": {"notes_with_values_in_HSE06_unless_they_name_another_method": ["C_O–Ga_Si(+3) is metastable: in r²SCAN the same atoms are 1.66 eV lower as another defect, which isn't counted and wasn't itself searched. There: One Si lies between the sites, with 4 O at 1.58 to 1.78 Å. One C lies 0.85 Å from a 4-fold site of Si, with 3 O at 1.27 to 1.29 Å. One Ga lies between the sites, with 3 O at 2.30 to 2.61 Å. A 2-fold site of O is empty, 3.07 Å from the Si, 2.45 Å from the C and 1.35 Å from the Ga. A 4-fold site of Si is empty, 1.45 Å from the Si, 3.84 Å from the C and 2.14 Å from the Ga. The two empty sites are 1.62 Å apart.", "C_O–Ga_Si(+3) has a charge correction of 3.1 eV, so its energy is less sure.", "C_O–Ga_Si(+3) fits a point charge poorly, so its correction may be off by 0.2 eV, by a rough estimate.", "C_O–Ga_Si(+1) has rearranged so that the C lies 0.89 Å from a site of Si, so its binding and levels aren't those of a plain pair on nearest sites.", "C_O–Ga_Si(-3) has a charge correction of 2.8 eV, so its energy is less sure.", "C_O–Ga_Si(-3) fits a point charge poorly, so its correction may be off by 0.3 eV, by a rough estimate.", "In r²SCAN, at some Fermi levels, the atoms of C_O–Ga_Si are lower as another defect of charge +3, which isn't counted. There: One Si lies between the sites, with 4 O at 1.58 to 1.78 Å. One C lies 0.85 Å from a 4-fold site of Si, with 3 O at 1.27 to 1.29 Å. One Ga lies between the sites, with 3 O at 2.30 to 2.61 Å. A 2-fold site of O is empty, 3.07 Å from the Si, 2.45 Å from the C and 1.35 Å from the Ga. A 4-fold site of Si is empty, 1.45 Å from the Si, 3.84 Å from the C and 2.14 Å from the Ga. The two empty sites are 1.62 Å apart.", "C_O–Ga_Si(+3) has a state in which atoms of the host have joined or left their sites, which isn't counted, whether the host or a guest holds the further holes. It would lie under the less positive charges for a Fermi level below 2.03 eV. The state that is given lies 0.76 eV above it.", "C_O(+3) has a state in which atoms of the host have joined or left their sites, which isn't counted, whether the host or a guest holds the further holes. It would lie under the less positive charges for a Fermi level below 0.35 eV.", "C_O(+4) has a state in which atoms of the host have joined or left their sites, which isn't counted, whether the host or a guest holds the further holes. It would lie under the less positive charges for a Fermi level below 1.23 eV."]}, "run_times": ["search of many r²SCAN relaxations, four at a time, in the small cell, 14 runs (72 atoms): 478 to 1,363 s each on 16 vCPUs (AMD EPYC).", "r²SCAN relaxation, in the main cell, 70 runs: 29 to 334 s each on 8 vCPUs (AMD EPYC, Intel Xeon).", "HSE06 band edges, in the primitive cell (9 atoms): 14 s on 32 vCPUs (AMD EPYC).", "r²SCAN band edges, in the primitive cell, 2 runs (9 atoms): 5 to 16 s each on 32 vCPUs (AMD EPYC).", "HSE06 relaxation, in the main cell, 28 runs: 5 to 18 s each on one H100.", "r²SCAN relaxation, in the large cell: 27 s on 32 vCPUs (AMD EPYC).", "r²SCAN relaxation, in the large cell, 6 runs: 6 to 9 s each on one H100.", "PBE0 relaxation, in the main cell, 7 runs: 5 to 8 s each on one H100.", "PBE0 band edges, in the primitive cell (9 atoms): 12 s on 32 vCPUs (AMD EPYC)."]}